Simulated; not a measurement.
{"formula": "Zn3Te2Se", "space_group": "Cc", "property": "point defect", "of": {"defect": "Se on Te's site", "site": ["Te", "4a", 0.3854, 0.253, 0.6371]}, "method": {"name": "r²SCAN+rVV10 supercell at one k-point, searched from several starting structures in PBEsol, corrected for its size, and set against HSE06's band edges", "program": "VASP 6.6.1, with our DFT code for the band edges and the permittivity, and pydefect 0.10.1 for the correction", "known_error": "This sort of defect wasn't checked systematically, but donors' levels deeper than 0.1 eV were 0.4 eV from measured ones on average, and anion vacancies' 0.6 eV; formation energies were 0.5 eV off for Schottky and Frenkel pairs, nearly all in halides, and a like calculation of neutral oxygen vacancies was 0.8 eV off."}, "notes": ["Charges from +2 to −2 were calculated, in a supercell of 48 atoms whose images lie 11.1 Å apart. There, at one mean-value k-point, away from Γ, VASP relaxed 16 defect structures with PBEsol, and then, with r²SCAN+rVV10, the best at each charge that the defect held. A relaxation stops, often at its first step in the second functional, once it is predicted to gain under 4 meV more in the first or 8 meV in the second, and that gain is counted. One that runs out of steps may have up to 50 meV left. The size correction (after Kumagai and Oba) uses a static permittivity of 10.1 to 10.2 by axis. Of two sites it is on the one that is lowest at a charge of 0, by 0.01 eV in PBEsol. Its other charges were started only there, and on another site its levels may differ.", "An electron that might trap itself beside it wasn't sought. Only the nearest neighbours are listed, so longer bonds may be left out.", "The remaining notes are on the crystal's structure and ground state.", "The gap in r²SCAN+rVV10 is typically 20 to 30% too narrow, by our tests.", "With spin–orbit coupling a gap in r²SCAN+rVV10 is usually too narrow, so it needn't be nearer the real one than the gap without."], "structure": {"cell": {"a": 7.269, "b": 12.589, "c": 7.265, "beta": 109.43}, "sites": [["Zn", "4a", 0, 0.0751, 0], ["Zn", "4a", 0.0044, 0.2396, 0.5187], ["Zn", "4a", 0.0268, 0.4165, 0.0199], ["Te", "4a", 0.3847, 0.0846, 0.1374], ["Te", "4a", 0.3854, 0.253, 0.6371], ["Se", "4a", 0.3853, 0.42, 0.1382]], "relaxed_in": "r²SCAN+rVV10", "starting_structure": "a calculated one from the Alexandria database"}, "values": {"host_band_gap_eV": 2.23, "stable_charges": [0], "transition_levels": [], "formation_energy_with_fermi_level_at_valence_band_top_eV": {"0": 0.04}, "formation_energy_with_fermi_level_in_mid_gap_eV": 0.04, "growth_for_these_energies": {"favours_the_defect": "most", "chemical_potentials_from_elements_at_0_K_eV": {"Se": -1.66, "Te": -1.07}, "in_equilibrium_with": ["the phases into which the crystal would decompose, in its place", "solid ZnSe from the Materials Project", "solid ZnTe from the Materials Project"]}}, "ground_state": {"method": "r²SCAN+rVV10", "program": "our DFT code", "energy_above_hull_meV_per_atom": 13, "magnetic_order": "none"}, "notes_on_the_results": {"notes": ["Aligned by the mean electrostatic potential, HSE06's valence-band top lies 0.27 eV below r²SCAN+rVV10's, and its conduction-band bottom 0.24 eV above r²SCAN+rVV10's, whose gap is 1.72 eV with the supercell's settings. These values leave out spin–orbit coupling, which narrows the ground state's gap by 0.21 eV. Unless it is said below, a deep level stays put while those edges move, so its depth changes by that edge's shift.", "The defect is neutral at every Fermi level, with no level in the gap.", "At a charge of 0, it has 4 Zn at 2.49 Å, where Te had 4 Zn at 2.62 Å.", "These energies put the crystal 13 meV per atom above its competing phases of other formulas, which is within the functional's error, so it is taken as level with them, which narrows the chemical potentials' range or fixes them."]}, "run_times": {"this_property": ["Our DFT code, r²SCAN single point, 2 runs (12 atoms): 22 s (5×5×5 k-mesh) and 29 s (36 k-points) on 4 vCPUs.", "Our DFT code, r²SCAN single point with band energies, 2 runs (12 atoms, 36 k-points): 11 s (bands at 83 k-points) and 11 s (bands at 19 k-points) on 16 vCPUs (AMD EPYC).", "Our DFT code, r²SCAN single point with band energies (12 atoms, 4×4×4 k-mesh, bands at 4 k-points): 25 s on 4 vCPUs (AMD EPYC).", "Our DFT code, HSE06 single point with band energies (12 atoms, 36 k-points, bands at 2 k-points): 2.5 min on 16 vCPUs (AMD EPYC).", "Our DFT code, r²SCAN DFPT Γ-point phonons, permittivity and Born charges with their ground state (12 atoms, 60 k-points, 5×5×5 k-mesh for the density and further k-points of its own for the field's response): 3.7 min on 16 vCPUs (AMD EPYC).", "pydefect, finite-size charge corrections, 12 runs: 1 to 3 s each on 4 vCPUs (AMD EPYC), summing to 20 s.", "Its runs, timed or not, include those on the perfect crystal, and any on an element, but not those behind its hull of competing phases."]}}